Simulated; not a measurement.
{"formula": "Cs4Cl3F", "space_group": "Cmmm", "property": "Bader charges", "method": {"name": "r²SCAN+rVV10, with Bader's analysis of the density", "program": "our DFT code", "known_error": "In our tests on over 100 crystals, our DFT code's and VASP's mean charges of an element differed by 0.01 e in the median, and by about 0.3 e at most, in perchlorates, where our DFT code's match a calculation with all the electrons."}, "notes": ["A Bader charge is not an oxidation state: in a salt it's usually smaller, and in an alloy it also counts how the atoms share the space.", "Our own script averages the atoms' charges, and gives any maximum of the density on a bond between two like atoms of a non-metal or metalloid to those atoms.", "The remaining notes are on the crystal's structure and ground state.", "The gap of a halide in r²SCAN+rVV10 is typically 25 to 35% too narrow, by our tests."], "structure": {"cell": {"a": 9.477, "b": 13.373, "c": 4.729}, "sites": [["Cs", "4g", 0.2253, 0, 0], ["Cs", "4j", 0, 0.2299, 0.5], ["Cl", "2c", 0.5, 0, 0.5], ["Cl", "4e", 0.25, 0.25, 0], ["F", "2d", 0, 0, 0.5]], "relaxed_in": "r²SCAN+rVV10", "starting_structure": "a calculated one from the Alexandria database"}, "values": {"mean_charges_e": {"Cs": 0.86, "Cl": -0.85, "F": -0.9}, "mean_basin_volumes_Å3": {"Cs": 39.0, "Cl": 38.3, "F": 21.3}}, "ground_state": {"method": "r²SCAN+rVV10", "program": "our DFT code", "energy_above_hull_meV_per_atom": 66, "magnetic_order": "none"}, "notes_on_the_results": {"notes": ["The basins leave out 2% of the cell, where the density is under 0.001 electrons per bohr³.", "The remaining notes are on the crystal's structure and ground state.", "Another structure of this formula, one from Alexandria in space group P2/c, lies 6 meV per atom below the crystal."]}, "run_times": {"this_property": ["Our DFT code, r²SCAN+rVV10 single point with Bader charges (8 atoms, 120 k-points): 26 s on 4 vCPUs (Intel Xeon)."]}}